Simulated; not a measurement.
{"formula": "Rb2InSb2", "space_group": "C2/m", "property": "electric field gradients and quadrupole couplings", "method": {"name": "r²SCAN+rVV10", "program": "dft", "known_error": "In our tests on 74 crystals, 83 quadrupole couplings of various elements lay typically 10% from the measured ones, and within 25% four times in five, though small ones can be far off."}, "notes": ["The gradients are for atoms at rest. Vzz is the tensor's principal value of largest size. A coupling is the size of eQVzz/h, for the isotope's tabulated quadrupole moment Q (Stone, IAEA, INDC(NDS)-0833, 2021). A site's number counts its element's sites in the structure's order.", "Spin–orbit coupling is left out, which can move the gradients at and beside In and Sb. In our tests it moved some heavy elements' by next to nothing, and Bi's in Bi₂Se₃ by over half."], "caution": "Some of these results are doubtful; see the notes after them.", "values": {"sites": {"Rb1": {"Vzz_1e21_V_per_m2": 3.27, "asymmetry": 0.54, "isotope": "87Rb", "quadrupole_coupling_size_MHz": 10.6, "highest_NQR_line_MHz": 5.52}, "Rb2": {"Vzz_1e21_V_per_m2": -3.71, "asymmetry": 0.14, "isotope": "87Rb", "quadrupole_coupling_size_MHz": 12.0, "highest_NQR_line_MHz": 6.0}, "In": {"Vzz_1e21_V_per_m2": 2.68, "asymmetry": 0.85, "isotope": "115In", "quadrupole_coupling_size_MHz": 49.9, "highest_NQR_line_MHz": 7.81}, "Sb1": {"Vzz_1e21_V_per_m2": -18.1, "asymmetry": 0.61, "Vzz_axis": "along a", "isotope": "121Sb", "quadrupole_coupling_size_MHz": 238, "highest_NQR_line_MHz": 67.1}, "Sb2": {"Vzz_1e21_V_per_m2": -43.4, "asymmetry": 0.73, "Vzz_axis": "along b", "isotope": "121Sb", "quadrupole_coupling_size_MHz": 570, "highest_NQR_line_MHz": 158}}}, "structure": {"cell": {"a": 14.138, "b": 5.036, "c": 11.996, "beta": 119.12}, "sites": [["Rb", "4i", 0.0096, 0, 0.1632], ["Rb", "4i", 0.18, 0, 0.5921], ["In", "4i", 0.3024, 0, 0.1472], ["Sb", "4i", 0.3282, 0, 0.9208], ["Sb", "4i", 0.49, 0, 0.6153]], "relaxed_in": "r²SCAN+rVV10", "starting_structure": "a calculated one from the Alexandria database"}, "ground_state": {"method": "r²SCAN+rVV10", "program": "dft", "energy_above_hull_meV_per_atom": 45, "magnetic_order": "none"}, "notes_on_the_results": {"notes": ["By Löwdin's projections, Sb1's p orbital along the axis of Vzz holds 1.44 electrons, and the two across it 1.20 each on average; Sb2's p orbital along the axis of Vzz holds 1.69 electrons, and the two across it 1.15 each on average. These counts move charge from anions to cations, so they compare only between sites with like neighbours, and to about 0.03 electron. In our tests such counts followed large changes of a gradient, but not always those of about 10%.", "At Rb1, Rb2 and In, a coarser mesh of k-points may change the gradient by up to a quarter, or by 0.04 × 10²¹ V/m² where it is small.", "Where the asymmetry is near 1, Vzz's sign and axis say little."]}, "run_times": {"this_property": ["r²SCAN+rVV10 single point with electric field gradients, 2 runs (10 atoms): 16 s (540 k-points) and 21 s (1,080 k-points) on 16 vCPUs (AMD EPYC).", "r²SCAN+rVV10 single point (10 atoms, 240 k-points): 12 s on 16 vCPUs (AMD EPYC).", "Together these used 13 vCPU-minutes."]}}